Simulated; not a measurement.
{"formula": "C3H3KN10O2", "space_group": "P-1", "property": "Bader charges", "method": {"name": "r²SCAN+rVV10, with Bader's analysis of the density", "program": "our DFT code", "known_error": "In our tests on over 100 crystals, our DFT code's and VASP's mean charges of an element differed by 0.01 e in the median, and by about 0.3 e at most, in perchlorates, where our DFT code's match a calculation with all the electrons."}, "notes": ["Sites are numbered by element in the order of the structure's list, and are given only where an element's atoms differ by 0.05 e or more.", "A Bader charge is not an oxidation state: in a salt it's usually smaller, and in an alloy it also counts how the atoms share the space.", "Our own script averages the atoms' charges, and gives any maximum of the density on a bond between two like atoms of a non-metal or metalloid to those atoms.", "The remaining notes are on the crystal's structure and ground state.", "The gap in r²SCAN+rVV10 is typically 20 to 30% too narrow, by our tests."], "values": {"mean_charges_e": {"K": 0.89, "C": 1.24, "O": -0.96, "N": -0.45, "H": 0.59}, "charges_of_unlike_sites_e": {"C1": 1.58, "C2": 1.02, "C3": 1.12, "O1": -1.26, "O2": -0.66, "N1": 0.15, "N2": -0.15, "N3": -0.48, "N4": -0.13, "N5": -0.13, "N6": -0.23, "N7": -0.7, "N8": -0.72, "N9": -1.22, "N10": -0.87, "H1": 0.61, "H2": 0.61, "H3": 0.55}, "mean_basin_volumes_Å3": {"K": 19.6, "C": 6.4, "O": 17.0, "N": 12.9, "H": 2.1}}, "structure": {"cell": {"a": 5.351, "b": 7.669, "c": 11.424, "alpha": 97.29, "beta": 103.4, "gamma": 109.77}, "sites": [["K", "2i", 0.1589, 0.3338, 0.4215], ["C", "2i", 0.2794, 0.2765, 0.9195], ["C", "2i", 0.3975, 0.8226, 0.2996], ["C", "2i", 0.4766, 0.1971, 0.7963], ["O", "2i", 0.3118, 0.5739, 0.6534], ["O", "2i", 0.2635, 0.075, 0.2446], ["N", "2i", 0.0225, 0.3194, 0.1526], ["N", "2i", 0.0857, 0.3345, 0.0658], ["N", "2i", 0.136, 0.3714, 0.9696], ["N", "2i", 0.1771, 0.9369, 0.4067], ["N", "2i", 0.2307, 0.8001, 0.4516], ["N", "2i", 0.2809, 0.953, 0.3113], ["N", "2i", 0.3654, 0.7259, 0.388], ["N", "2i", 0.3569, 0.146, 0.9653], ["N", "2i", 0.348, 0.3148, 0.8164], ["N", "2i", 0.4817, 0.0962, 0.8841], ["H", "2i", 0.3175, 0.4928, 0.7127], ["H", "2i", 0.45, 0.7004, 0.6973], ["H", "2i", 0.4319, 0.0034, 0.1052]], "relaxed_in": "r²SCAN+rVV10", "starting_structure": "a calculated one from the Materials Cloud three-dimensional crystals database, as copied in the data set Massive Atomic Diversity"}, "ground_state": {"method": "r²SCAN+rVV10", "program": "our DFT code", "energy_above_hull_meV_per_atom": 392, "magnetic_order": "none"}, "run_times": {"this_property": ["Our DFT code, r²SCAN+rVV10 single point with Bader charges (38 atoms, 105 k-points): 32 s on 16 vCPUs (AMD EPYC)."]}}